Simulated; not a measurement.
{"formula": "WO3", "space_group": "P-1", "property": "Seebeck coefficient against doping and temperature", "of": {"carriers": "holes"}, "method": {"name": "Boltzmann equation at a constant relaxation time, on HSE06's bands with spin–orbit coupling, as our own script fitted them to its levels and r²SCAN's", "program": "The DFT code and BoltzTraP2 26.3.1"}, "notes": ["BoltzTraP2 interpolated the bands from 501 k-points that symmetry leaves distinct, and misses further points near the edges by about 1 meV.", "Each mass is that of one parabolic band with as many holes and the same conductivity or Seebeck coefficient.", "While one sign of carrier conducts, the coefficient depends on how the relaxation time changes with energy, and not on its length. The second set of values has scattering in proportion to the density of states, which in doped crystals missed measurements by more, nearly always falling short, and sometimes had the wrong sign.", "Doping only moves the Fermi level in the static crystal's bands, which is crude at 10²¹ per cm³. Phonon drag and polarons are left out, and whether the crystal can be so doped or so heated isn't calculated.", "The remaining notes are on the crystal's structure and ground state.", "The gap in r²SCAN is typically 20 to 30% too narrow, by our tests."], "caution": "Some of these results are doubtful; see the notes after them.", "structure": {"cell": {"a": 7.361, "b": 7.525, "c": 7.734, "alpha": 89.02, "beta": 89.31, "gamma": 89.33}, "sites": [["W", "2i", 0.2429, 0.022, 0.284], ["W", "2i", 0.2488, 0.5244, 0.2167], ["W", "2i", 0.2514, 0.5292, 0.7192], ["W", "2i", 0.257, 0.0267, 0.7815], ["O", "2i", -0.0001, 0.9667, 0.2828], ["O", "2i", 0.0019, 0.4663, 0.7805], ["O", "2i", 0.2178, 0.5351, 0.4947], ["O", "2i", 0.2154, 0.0342, 1.0052], ["O", "2i", 0.2169, 0.2586, 0.276], ["O", "2i", 0.214, 0.7588, 0.7693], ["O", "2i", 0.2855, 0.7589, 0.2246], ["O", "2i", 0.2835, 0.2585, 0.731], ["O", "2i", 0.2823, 0.488, 0.9947], ["O", "2i", 0.2843, 0.9871, 0.5054], ["O", "2i", 0.4979, 0.4655, 0.282], ["O", "2i", 0.4996, 0.0331, 0.2153]], "relaxed_in": "r²SCAN", "starting_structure": "a measured one from the Crystallography Open Database"}, "values": {"net_doping_per_cm3": [1e+18, 1e+19, 1e+20, 1e+21], "seebeck_coefficient_microvolt_per_K": {"300 K": [723, 525, 328, 142], "600 K": [813, 614, 417, 225], "900 K": [857, 659, 461, 265]}, "seebeck_coefficient_with_scattering_by_density_of_states_microvolt_per_K": {"300 K": [683, 485, 290, 106], "600 K": [765, 567, 369, 179], "900 K": [816, 617, 420, 227]}, "seebeck_coefficient_by_axis_microvolt_per_K": {"best conducting": {"300 K": [715, 517, 319, 129], "600 K": [790, 591, 393, 200], "900 K": [831, 633, 434, 239]}, "second": {"300 K": [723, 524, 327, 135], "600 K": [801, 603, 405, 212], "900 K": [842, 644, 446, 249]}, "third": {"300 K": [936, 740, 551, 362], "600 K": [957, 758, 558, 343], "900 K": [946, 747, 548, 341]}}, "conductivity_over_relaxation_time_1e18_per_ohm_m_s": {"300 K": [0.0096, 0.096, 0.96, 9.6], "600 K": [0.0095, 0.095, 0.95, 9.5], "900 K": [0.0093, 0.093, 0.92, 9.2]}, "conductivity_over_relaxation_time_by_axis_1e18_per_ohm_m_s": {"best conducting": {"300 K": [0.018, 0.18, 1.8, 17], "600 K": [0.015, 0.15, 1.5, 15], "900 K": [0.013, 0.13, 1.3, 13]}, "second": {"300 K": [0.01, 0.1, 1.1, 11], "600 K": [0.0099, 0.099, 0.98, 9.6], "900 K": [0.009, 0.09, 0.9, 8.7]}, "third": {"300 K": [0.00068, 0.0068, 0.071, 1.3], "600 K": [0.0033, 0.033, 0.34, 4.2], "900 K": [0.0054, 0.055, 0.55, 6.1]}}, "fermi_level_below_the_valence_band_top_eV": {"300 K": [-0.15, -0.09, -0.03, 0.05], "600 K": [-0.36, -0.24, -0.12, 0.02], "900 K": [-0.59, -0.41, -0.23, -0.04]}, "conductivity_mass_in_electron_masses": {"300 K": [2.9, 2.9, 2.9, 2.9], "600 K": [3.0, 3.0, 3.0, 3.0], "900 K": [3.0, 3.0, 3.0, 3.1]}, "seebeck_mass_in_electron_masses": {"300 K": [5.9, 5.9, 5.9, 5.6], "600 K": [5.9, 5.9, 5.9, 6.0], "900 K": [5.6, 5.6, 5.6, 5.5]}, "highest_power_factor_over_relaxation_time_1e10_W_per_m_K2_s": {"300 K": 19, "600 K": 48, "900 K": 64}, "doping_at_that_power_factor_per_cm3": {"300 K": 1e+21, "600 K": 1e+21, "900 K": 1e+21}, "seebeck_coefficient_at_that_power_factor_microvolt_per_K": {"300 K": 142, "600 K": 225, "900 K": 265}, "gap_of_these_bands_eV": 2.95}, "ground_state": {"method": "r²SCAN", "program": "dft", "energy_above_hull_meV_per_atom": 0, "magnetic_order": "none"}, "notes_on_the_results": {"notes": ["The bands are r²SCAN's, corrected by a fit to HSE06's own levels at 37 k-points. Near the edges the fit misses a point that is left out of it by about 1 meV, on average.", "The bands have a gap of 2.95 eV, against a gap of 2.06 eV in r²SCAN with spin–orbit coupling.", "Within 0.3 eV of their top, the valence bands have maxima at Γ (one valley), at the zone-boundary point k = (0, 0, 0.5) (one valley, 0.02 eV lower), at Γ (one valley, shared by 2 bands, 0.12 eV lower), at Γ (one valley, 0.14 eV lower) and further off at other points. Here k is in the reciprocal axes of the conventional cell. Valleys with a barrier of under 15 meV between them count as one.", "The values without an axis are for grains of all orientations side by side. In so low a symmetry the axes are the conductivity's principal ones, which are found anew at each doping and temperature. It can conduct under 5% as well along the third as it does at best, so the coefficient there is of little use.", "The highest power factor is sought among the dopings of 10¹⁷ to 10²¹ per cm³ that give the coefficient the carriers' own sign, and leave the Fermi level within 0.5 eV of the gap. At 300, 600 and 900 K it is still rising at one of those limits."], "on_the_method": {"known_error": "In our only tests with gaps over 1 eV in r²SCAN, on three oxides and TiCoSb, whose gaps reach 2.2 eV, it fell short of all 14 measured coefficients, typically by a third."}}, "run_times": {"this_property": ["r²SCAN+SOC single point with band energies, 11 runs (32 atoms, 3×3×3 k-mesh): from 34 s (bands at 7 k-points) to 92 s (bands at 55 k-points) on 16 vCPUs (AMD EPYC), summing to 13 min.", "Gaussian-process model of a hybrid's correction to the bands, 3 runs: 5 to 8 s each on 4 vCPUs (AMD EPYC), summing to 19 s.", "HSE06+SOC single point with band energies, 5 runs (32 atoms, 12 k-points, bands at 6 k-points, light settings): 2.6 to 3.3 min each on 32 vCPUs (AMD EPYC), summing to 15 min.", "BoltzTraP2, band interpolation and Boltzmann transport (32 atoms, 30 bands, 501 irreducible k-points): 8 s on 4 vCPUs (AMD EPYC).", "BoltzTraP2, band interpolation and search for valleys (32 atoms, 30 bands, 501 irreducible k-points): 5 s on 4 vCPUs (AMD EPYC).", "Together these used 11 vCPU-hours."]}}